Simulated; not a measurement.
{"formula": "Ag3AsS4", "space_group": "I-42m", "property": "point defect", "of": {"defect": "S vacancy"}, "method": {"name": "DD-RSH-CAM supercell at one k-point, with the atoms held where r²SCAN left them after a search in PBEsol, and corrected for its size", "program": "VASP 6.6.1, with our DFT code for the band gap and the permittivities, and pydefect 0.10.1 for the correction", "known_error": "Seven anion vacancies' levels were 0.2 eV from measured ones on average."}, "notes": ["The remaining notes are on the crystal's structure and ground state.", "r²SCAN puts Cu's and Ag's filled d levels too high, so such a compound's gap is typically 0.6 to 1.1 eV too narrow, and can close."], "caution": "Some of these results are doubtful; see the notes after them.", "values": {"host_band_gap_eV": 1.87, "stable_charges": [0], "further_charges_may_be_stable": true, "transition_levels": []}, "structure": {"cell": {"a": 5.726, "c": 11.098}, "sites": [["Ag", "2a", 0, 0, 0], ["Ag", "4d", 0, 0.5, 0.25], ["As", "2b", 0, 0, 0.5], ["S", "8i", 0.222, 0.222, 0.3851]], "relaxed_in": "r²SCAN", "starting_structure": "a calculated one from the Open Quantum Materials Database"}, "ground_state": {"method": "r²SCAN", "program": "our DFT code", "energy_above_hull_meV_per_atom": 10, "magnetic_order": "none"}, "notes_on_the_results": {"notes": ["Charges from +2 to 0 were calculated, in a supercell of 48 atoms whose images lie 10.6 Å apart. There, at one mean-value k-point, away from Γ, VASP relaxed six defect structures with PBEsol, and then, with r²SCAN, the best at each charge that the defect held. A relaxation stops, often at its first step in the second functional, once it is predicted to gain under 4 meV more in the first or 8 meV in the second, and that gain is counted. One that runs out of steps may have up to 50 meV left. The size correction (after Kumagai and Oba) uses a static permittivity taken as 10.0 to 11.0 by axis. In our DFT code's perturbation theory with r²SCAN a polar vibration is too near zero in frequency to fix the permittivity, and that vibration is taken as real and very soft.", "VASP then ran DD-RSH-CAM on one of the defect's structures and on the perfect cell, with the atoms held. Those are the states that were stable in r²SCAN or might become so, and the hybrid hasn't tested any other charge. The valence-band top is the perfect cell's highest level, moved by r²SCAN's step from its k-point to the true top, and the gap of 1.9 eV is DD-RSH-CAM's by our DFT code. DD-RSH-CAM's share of exact exchange falls from 100% at short range to 12% at long range, which is the inverse of the crystal's electronic permittivity, and is half way between at 0.4 Å.", "The defect is neutral at every Fermi level, with no level found in the gap. No positive state was found to be stable in the gap. No negative state was found to be stable in the gap.", "Counting from the valence-band top, the study from r²SCAN's energies, in HSE06's gap of 1.5 eV, has no level in the gap.", "At a charge of 0, its nearest As (at first 2.20 Å away) moves about 0.25 Å inwards, and its 3 nearest Ag (at first 2.53 to 2.59 Å away) move about 0.75 Å outwards.", "No run was made at a negative charge, since the search stops where PBEsol shows no level of the defect's own for more electrons, so such a state isn't ruled out.", "The remaining notes are on the crystal's structure and ground state.", "The crystal lies 10 meV per atom above another structure of this formula, a measured one (COD 1509825) in space group Pmn2_1."]}, "run_times": {"this_property": ["Our DFT code, r²SCAN DFPT permittivity and Born charges with their ground state (8 atoms, 200 k-points, further k-points of its own for the field's response): 38 s on 16 vCPUs (AMD EPYC).", "Our DFT code, RPA@r²SCAN dielectric matrix at one q-point with its ground state (8 atoms, 4 k-points, 759 empty bands, 150 eV screening cutoff): 13 s on 16 vCPUs (AMD EPYC).", "Our DFT code, DD-RSH-CAM single point (8 atoms, 75 k-points): 32 s on 16 vCPUs (AMD EPYC).", "Our DFT code, DD-RSH-CAM's screened stand-in single point with band energies (8 atoms, 75 k-points, bands at 3 k-points): 52 s on 16 vCPUs (AMD EPYC).", "Our DFT code, r²SCAN single point (8 atoms, 75 k-points): 7 s on 4 vCPUs (AMD EPYC).", "Our DFT code, HSE06 single point with band energies (8 atoms, 75 k-points, bands at 3 k-points): 53 s on 16 vCPUs (AMD EPYC).", "Our DFT code, r²SCAN single point with band energies (8 atoms, 5×5×5 k-mesh, bands at 4 k-points): 8 s on 4 vCPUs (AMD EPYC).", "Our DFT code, r²SCAN DFPT Γ-point phonons, permittivity and Born charges with their ground state (8 atoms, 200 k-points, further k-points of its own for the field's response): 64 s on 16 vCPUs (AMD EPYC).", "Our DFT code, r²SCAN DFPT Γ-point phonons with their ground state (8 atoms, 864 k-points): 2.6 min on 16 vCPUs (Intel Xeon).", "pydefect, finite-size charge corrections, 3 runs: 2 s each on 4 vCPUs (AMD EPYC), summing to 6 s.", "Its runs, timed or not, include those on the perfect crystal, and the semilocal search for the defect's structures."]}}